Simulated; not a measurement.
{"formula": "LaMn2Si2B", "space_group": "P4/mmm", "property": "orbital make-up of the electronic states", "method": {"name": "r²SCAN, with Löwdin's projections of the states", "program": "our DFT code", "known_error": "In our tests on 61 crystals, our DFT code and VASP agreed within 0.05 eV on a centre and 1 point on a share nine times in ten, but another choice of orbitals often changes a share by 10 to 60% of itself, and typically moves a centre by 0.1 eV, or by 0.3 for an early metal's d and 0.7 for a metal's p."}, "notes": ["Our DFT code projects the states on free atoms' orbitals, made orthogonal by Löwdin's method, and our own script averages over energy, so counts and shares are approximate.", "A shell's centre is the mean energy of the middle 80% of its filled states, over all its element's atoms, and its marks are the means around their 10% and 90% points. Its count includes its share of the bonds, so a formally empty shell has one too.", "Energies are from the Fermi level, and states are counted down to −12 eV, or −17 for La 5d, Si 3p and B 2p. A shell may have gaps between its marks, so its centre is a mean and needn't be a level. Weight in a distant band can pull a mark far out, and the centre too.", "Densities of states are of both spins, and are converged to about 5%, except beside narrow peaks and in dips. Those at the Fermi level are averaged over about 0.1 eV, so beside a steep edge they take in its tail.", "The rest of the states lies in shells that aren't named, such as most elements' outer s, or in no orbital, as between the atoms. Most metals' empty p shells aren't projected on, so their neighbours' counts and shares take in part of that weight.", "The d shell of La is wide enough to take in part of the neighbours' states, so its weight in the filled states and at the Fermi level can be too high.", "The f shell of La is empty in the free atom, so its count is mixed in from other states, and its weight in the filled states and at the Fermi level depends much on the projection.", "The remaining notes are on the crystal's structure and ground state.", "r²SCAN can give a metal moments that are too large, or that the real one lacks, and can choose the wrong order."], "caution": "The crystal's structure or ground state is in some doubt; see the notes after the results.", "structure": {"cell": {"a": 4.126, "c": 5.529}, "sites": [["La", "1a", 0, 0, 0], ["Mn", "2e", 0, 0.5, 0.5], ["Si", "2h", 0.5, 0.5, 0.2282], ["B", "1b", 0, 0, 0.5]], "relaxed_in": "r²SCAN", "starting_structure": "a calculated one, made by putting other elements into a structure from the Materials Project or the Crystallography Open Database and relaxing it with the learned potential PET-OMat"}, "values": {"filled_shells": {"La 5d": {"electrons_per_atom": 2.4, "centre_eV": -3.14, "lower_mark_eV": -8.3, "upper_mark_eV": -0.6}, "La 4f": {"electrons_per_atom": 0.2, "centre_eV": -2.12, "lower_mark_eV": -5.9, "upper_mark_eV": -0.3}, "Mn 3d": {"electrons_per_atom": 5.7, "centre_eV": -2.86, "lower_mark_eV": -4.9, "upper_mark_eV": -1.0}, "Si 3p": {"electrons_per_atom": 3.0, "centre_eV": -3.34, "lower_mark_eV": -7.6, "upper_mark_eV": -1.2}, "B 2p": {"electrons_per_atom": 2.5, "centre_eV": -3.4, "lower_mark_eV": -6.8, "upper_mark_eV": -1.4}}, "states_at_the_fermi_level_per_eV_per_atom": 0.3, "mean_states_per_eV_per_atom_in_ranges_from_the_fermi_level": {"−1.5 to 0 eV": 0.46, "−0.3 to 0 eV": 0.3, "0 to 0.3 eV": 0.37, "0 to 1.5 eV": 0.62}, "shares_at_the_fermi_level_percent": {"Mn 3d": 45, "La 5d": 19, "Si 3p": 15, "B 2p": 8, "La 4f": 4, "the rest": 10}, "states_at_the_fermi_level_per_eV_per_atom_of_its_element": {"La 5d": 0.34, "La 4f": 0.069, "Mn 3d": 0.4, "Si 3p": 0.13, "B 2p": 0.14}}, "ground_state": {"method": "r²SCAN", "program": "our DFT code", "energy_above_hull_meV_per_atom": 111, "magnetic_order": "ferromagnetic", "kind_of_order_is_decided_in_this_method": false}, "notes_on_the_results": {"notes": ["Within 1.5 eV of the Fermi level the density of states, per eV and atom and averaged over about 0.1 eV, is highest (0.97) at +1.15 eV. Within 1.5 eV of the Fermi level it is lowest (0.30) at the Fermi level.", "The remaining notes are on the crystal's structure and ground state.", "The magnetic order is undecided, since the lowest states are too close to rank with confidence."]}, "run_times": {"this_property": ["Our DFT code, r²SCAN single point with density of states (6 atoms, 567 k-points, 3,072-point k-mesh for the density of states, spin-polarised): 15 s on 16 vCPUs (AMD EPYC)."]}}